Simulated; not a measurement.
{"formula": "Mg2CdSe3", "space_group": "Cc", "property": "point defect", "of": {"defect": "Mg on Cd's site"}, "method": {"name": "r²SCAN+rVV10 supercell at one k-point, searched from several starting structures in PBEsol, corrected for its size, and set against HSE06's band edges", "program": "VASP 6.6.1, with our DFT code for the band edges and the permittivity, and pydefect 0.10.1 for the correction"}, "notes": ["Charges from +2 to −2 were calculated, in a supercell of 48 atoms whose images lie 11.2 Å apart. There, at one mean-value k-point, away from Γ, VASP relaxed 14 defect structures with PBEsol, and then, with r²SCAN+rVV10, the best at each charge that the defect held. A relaxation stops, often at its first step in the second functional, once it is predicted to gain under 4 meV more in the first or 8 meV in the second, and that gain is counted. One that runs out of steps may have up to 50 meV left. The size correction (after Kumagai and Oba) uses a static permittivity of 7.5.", "An electron that might trap itself beside it wasn't sought. Only the nearest neighbours are listed, so longer bonds may be left out. HSE06 often makes so wide a gap too narrow, by a few tenths of an eV or, in the widest, by over 2 eV, so levels may lie further from one edge or both than is given, and one just inside the true gap may be missed. The edges' error also passes into the formation energies of charged states, and of those with a shallow or localised carrier.", "The remaining notes are on the crystal's structure and ground state.", "The gap in r²SCAN+rVV10 is typically 20 to 30% too narrow, by our tests."], "values": {"host_band_gap_eV": 2.88, "stable_charges": [0], "transition_levels": [], "formation_energy_with_fermi_level_at_valence_band_top_eV": {"+2": 0.78, "0": 0.03}, "formation_energy_with_fermi_level_in_mid_gap_eV": 0.03, "growth_for_these_energies": {"favours_the_defect": "most", "chemical_potentials_from_elements_at_0_K_eV": {"Mg": -1.49, "Cd": 0.0}, "in_equilibrium_with": ["the phases into which the crystal would decompose, in its place", "solid CdSe from the Materials Project", "solid MgSe from the Materials Project"]}}, "structure": {"cell": {"a": 7.327, "b": 12.691, "c": 7.33, "beta": 109.48}, "sites": [["Mg", "4a", 0, 0.0828, 0], ["Mg", "4a", 0.0017, 0.2488, 0.5], ["Cd", "4a", 0.0019, 0.415, 0.001], ["Se", "4a", 0.3707, 0.0874, 0.1184], ["Se", "4a", 0.373, 0.2552, 0.6287], ["Se", "4a", 0.385, 0.4168, 0.129]], "relaxed_in": "r²SCAN+rVV10", "starting_structure": "a calculated one from the Alexandria database"}, "ground_state": {"method": "r²SCAN+rVV10", "program": "our DFT code", "energy_above_hull_meV_per_atom": 17, "magnetic_order": "none"}, "notes_on_the_results": {"notes": ["Aligned by the mean electrostatic potential, HSE06's valence-band top lies 0.31 eV below r²SCAN+rVV10's, and its conduction-band bottom 0.13 eV above r²SCAN+rVV10's, whose gap is 2.44 eV with the supercell's settings. Unless it is said below, a deep level stays put while those edges move, so its depth changes by that edge's shift.", "The defect is neutral at every Fermi level, with no level in the gap. No positive state was found to be stable in the gap (though the crossing (+2/0) lies only 0.38 eV inside the valence band).", "At a charge of 0, it has 4 Se at 2.59 Å, where Cd had 4 Se at 2.65 Å.", "At a charge of +2 it or the atoms near it can rearrange, but the best such structure that was found misses being stable by 0.75 eV where it comes nearest: it has 4 Se at 2.47 to 2.63 Å, where Cd had 4 Se at 2.65 Å, and lies 0.5 Å off the site, and 2 Se atoms have moved 0.9 to 1.0 Å off their sites, and two Se have formed a bond of 2.44 Å.", "These energies put the crystal 17 meV per atom above its competing phases of other formulas, which is within the functional's error, so it is taken as level with them, which narrows the chemical potentials' range or fixes them."], "on_the_method": {"known_error": "This sort of defect wasn't checked systematically, but donors' levels deeper than 0.1 eV were 0.4 eV from measured ones on average, and anion vacancies' 0.6 eV; formation energies were 0.5 eV off for Schottky and Frenkel pairs, nearly all in halides, and a like calculation of neutral oxygen vacancies was 0.8 eV off."}}, "run_times": {"this_property": ["Our DFT code, r²SCAN single point, 2 runs (12 atoms): 19 s (36 k-points) and 56 s (5×5×5 k-mesh) on 4 vCPUs (Intel Xeon).", "Our DFT code, r²SCAN single point with band energies, 2 runs (12 atoms, 36 k-points): 28 s (bands at 13 k-points) and 73 s (bands at 78 k-points) on 4 vCPUs (Intel Xeon).", "Our DFT code, HSE06 single point with band energies (12 atoms, 36 k-points, bands at 1 k-point): 2.1 min on 16 vCPUs (AMD EPYC).", "Our DFT code, r²SCAN single point with band energies (12 atoms, 4×4×4 k-mesh, bands at 4 k-points): 20 s on 4 vCPUs (AMD EPYC).", "Our DFT code, r²SCAN DFPT Γ-point phonons, permittivity and Born charges with their ground state (12 atoms, 60 k-points, further k-points of its own for the field's response): 1.8 min on 16 vCPUs (AMD EPYC).", "pydefect, finite-size charge corrections, 14 runs: 2 to 4 s each on 4 vCPUs (AMD EPYC), summing to 31 s.", "Its runs, timed or not, include those on the perfect crystal, and any on an element, but not those behind its hull of competing phases."]}}